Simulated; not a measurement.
{"formula": "ReO2F3", "space_group": "P2_1/c", "property": "lattice thermal conductivity", "of": {"temperature_K": 300}, "method": {"name": "the phonons' Boltzmann equation with three-phonon, four-phonon and isotope scattering, and wave-like tunnelling between branches, on forces from r²SCAN+rVV10", "program": "The DFT code, phono3py 4.13 and FourPhonon 1.3, with our own scripts for the force constants", "known_error": "Our test against measurement left out runs that failed such a check."}, "notes": ["The crystal is taken as perfectly ordered, and any mixing of its elements on one kind of site, as in a solid solution, would usually lower the conductivity, and greatly if their masses differ widely.", "Wavevectors q are in the reciprocal axes of the conventional cell.", "The values leave out spin–orbit coupling.", "The remaining notes are on the crystal's structure and ground state.", "The gap of a halide in r²SCAN+rVV10 is typically 25 to 35% too narrow, by our tests.", "With spin–orbit coupling a gap in r²SCAN+rVV10 is usually too narrow, so it needn't be nearer the real one than the gap without."], "caution": "Some of these results are doubtful; see the notes after them.", "structure": {"cell": {"a": 5.363, "b": 4.817, "c": 12.336, "beta": 99.04}, "sites": [["Re", "4e", 0.1813, 0.2208, 0.3682], ["O", "4e", 0.2444, 0.0882, 0.9826], ["O", "4e", 0.3432, 0.5716, 0.9024], ["F", "4e", 0.0445, 0.0408, 0.2125], ["F", "4e", 0.1332, 0.6002, 0.1098], ["F", "4e", 0.4038, 0.1199, 0.7883]], "relaxed_in": "r²SCAN+rVV10", "starting_structure": "a calculated one from the Materials Project"}, "values": {"conductivity_W_per_m_K": null}, "ground_state": {"method": "r²SCAN+rVV10", "program": "dft", "energy_above_hull_meV_per_atom": 0, "magnetic_order": "none"}, "notes_on_the_results": {"notes": ["The conductivity isn't settled, since much of the heat would pass by tunnelling between modes, which this method overestimates in a crystal of weakly bound layers, chains or molecules.", "The solution itself came to 0.97 W/(m K), as a mean over directions. That and the figures below may be far off, and count as no values. The force constants were fitted to the forces in 70 randomly displaced supercells, with Born charges found by perturbation theory with r²SCAN.", "By direction, the solution came to 0.67 W/(m K) along a, 1.54 along b and 0.67 along c, and its principal values are 0.60, 0.77 and 1.54. The lowest lies 40° from c. The lowest isn't settled, since much of it is tunnelling between modes, which this method overestimates across weakly bound layers or chains. The middle principal value, 0.77, may be too high, since 27% of it is tunnelling between modes, which this method overestimates across weakly bound chains or molecules.", "The heat capacity is 2.38 MJ/(m³ K). In displacements as large as classical thermal motion's, the cubic forces are 14% of the harmonic ones. The strongest bonds set that figure, which says little of a loosely held atom. Over all the modes, most of which carry little heat, the phonons' widths are on average 4.3% of their frequencies, and would be 2.6% without four-phonon scattering. Four-phonon collisions make 23% of the scattering of those that carry the heat.", "Half of the heat is carried by phonons below 38 cm⁻¹, and nine tenths below 275, in a spectrum that reaches 1076 and whose widest gap runs from 740 to 1022. Half is carried by free paths of over 6.4 nm, in modes that hold 2.1% of the heat capacity. Half is carried by phonons that are faster than 1.3 km/s, and half by those that live longer than 4.9 ps. These medians follow whichever modes still carry the heat, so more scattering can raise them.", "By frequency, in steps of 50 cm⁻¹ from zero, the shares of the heat are 69, 13, 3, 1, 3, 5 and 3%, with 4% above 350. By branch, counted from the lowest at each wavevector, the first 6 carry 17, 21, 18, 8, 7 and 4%, and the other 66 together 24%.", "These are the 8 modes with the largest shares of the heat on this mesh of 243 wavevectors, each with its number of equivalent wavevectors, its frequency, speed and lifetime, and their joint share: branch 3 at q = (1/9, 1/9, 0), ×4, 26 cm⁻¹, 2.5 km/s, 9.5 ps, 2.5%; branch 2 at q = (1/9, 0, 0), ×2, 12 cm⁻¹, 1.6 km/s, 40 ps, 2.4%; branch 3 at q = (0, 1/9, 0), ×2, 21 cm⁻¹, 2.6 km/s, 13 ps, 2.3%; branch 3 at q = (1/9, 0, 0), ×2, 17 cm⁻¹, 2.5 km/s, 16 ps, 2.2%; branch 3 at q = (0, 0, 1/3), ×2, 22 cm⁻¹, 2.2 km/s, 14 ps, 2.1%; branch 2 at q = (0, 1/9, 1/3), ×4, 20 cm⁻¹, 1.7 km/s, 14 ps, 2.0%; branch 2 at q = (1/9, 1/9, 0), ×4, 19 cm⁻¹, 1.8 km/s, 12 ps, 1.6%; branch 2 at q = (0, 1/9, 0), ×2, 15 cm⁻¹, 2.0 km/s, 15 ps, 1.5%. The modes nearest Γ also stand for the longer waves that the mesh misses, so their shares, and those of the lowest frequencies, depend on the mesh. The four-phonon rates are sampled at random, so the lifetime and share of a mode that is scattered mostly that way can be far off.", "It would be 32% higher without four-phonon scattering, the same with one isotope of each element, and 2% lower by relaxation times, which treat every collision as resisting the flow. Tunnelling between modes gives 21% of it, or 0.20 W/(m K), which is left out of the shares of the heat above. Our own correction for the longest sound waves, which phono3py's mesh samples poorly, gives 9% of the conductivity. In grains of 100 nm, whose walls scatter every phonon, it is 0.89 W/(m K), or 92% as much. That includes 0.20 W/(m K) of tunnelling, which was calculated again with the walls' scattering added to the modes' widths. Of the heat in those grains, tunnelling aside, half is carried below 39 cm⁻¹ and nine tenths below 288, and the lowest three branches carry 53%. Tunnelling isn't calculated again for the mean values without four-phonon scattering and with one isotope of each element, but is held at 0.20 W/(m K).", "By the fitted force constants, the lowest optical mode at Γ is 37 cm⁻¹, moving the atoms mostly along b, with 68% of its kinetic energy on Re, 21% on F and 10% on O; and the lowest mode of the waves that double the cell, at q = (0, 0, 1/2), is 20 cm⁻¹, with 67% of its kinetic energy on Re, 22% on F and 11% on O. Under 40 cm⁻¹ the fit can be off by tens of cm⁻¹, and can hide a weak instability. A mode can be low because its atoms are heavy, so these shares needn't show which atom is held most loosely.", "At 300 K its phonons are strongly damped. Heat then also shifts their frequencies, which is left out, and can change the value by a third or more. The widths and the four-phonon share may be too high, and the conductivity too low, since the crystal has stiff bonds, with phonons up to 1076 cm⁻¹, and where such bonds swing, as in a molecular ion, this method can overstate four-phonon scattering.", "A separate calculation of its harmonic spectrum, by frozen waves, found no imaginary mode at its own wavevectors."]}, "run_times": {"this_property": ["Drawing of randomly displaced supercells: 3 s on 4 vCPUs (AMD EPYC).", "r²SCAN+rVV10 single point, 74 runs: from 7 s (96 atoms, 2 k-points) to 31 s (120 atoms, 2×2×2 k-mesh) on 16 vCPUs (AMD EPYC), summing to 15 min.", "r²SCAN DFPT permittivity and Born charges with their ground state (24 atoms, 32 k-points, further k-points of its own for the field's response): 14 s on 16 vCPUs (AMD EPYC).", "phono3py and FourPhonon, phonon Boltzmann transport with three-phonon scattering and randomly sampled four-phonon processes, after a fit of force constants to given forces (24 atoms, 243 three-phonon q-points): 8.0 min on 16 vCPUs (AMD EPYC).", "Together these used 6.1 vCPU-hours."]}}